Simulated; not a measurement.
{"material": "amorphous SiO₂/largely crystalline HfO₂ with an oxide layer of 75% Li and 25% Y", "family": "dipole layers between amorphous silica and largely crystalline hafnia", "design": {"dopant": "Y", "codopant": "Li", "share": 75}, "added_cations_1e14_per_cm2": {"Li": 5.44, "Y": 1.81}, "method": "Learned potentials made this structure. NEP89 quenched the two films, and PET-MAD relaxed them, and then, with every mass set to 25 u, melted the middle of the stack at 5000 K, held it at 3200 K for 4.5 ps, cooled it to 1400 K in 9 ps and then to 100 K, and relaxed it. r²SCAN at 500 eV (PAW, Γ point, dipole correction) then relaxed it for up to 12 steps, towards 0.12 eV/Å. Atoms tagged 0 stayed where the potentials put them, and those tagged 2 moved as one body. The undoped stacks' and crystalline oxides' values were calculated beforehand in the DFT code, with the same PAW files. A threshold shift is the vacuum step of a blank, which is the same stack with a layer of HfO₂, less this stack's.", "check_against_measurements": "This method missed its check: for six elements, differences between mean shifts were 0.32 V off, where 0.25 was allowed and predicting no change gives 0.44. That supports a large change's direction, and not its size. The other quantities are unchecked. No measured shift was compared for Li. Measured with Y alone, in other stacks: −0.14 V for 0.1 nm of its oxide, and −0.22 V for 0.7 nm (Zheng et al., IEEE Transactions on Electron Devices, 2022).", "limits": "There is no silicon channel, gate metal or fixed charge, and the layer was put at the interface by hand. The potentials have no explicit long-range electrostatics. PET-MAD's energies favour large dipoles more than r²SCAN's do, so it probably exaggerates differences between layers. The slab's free faces can set its gap. The melt's height is fixed by an assumed volume for each oxide, which the added thickness mostly repeats.", "note": "This is one small glass. Its step scatters from glass to glass by 0.6 to 1.2 V, depending on the layer, so only the mean of many is a prediction. A state's shares are as the DFT code divides it among the atoms, and another division would give other shares.", "zero_of_the_shifts": "The blank only adds HfO₂ to HfO₂, which should shift nothing, yet its vacuum step lies 0.26 ± 0.05 V from that of the stack with no layer, for an unknown cause. So the zero of these shifts is unsure by about that much, and those from the blank were mostly more negative than the measured ones.", "threshold_shift_of_all_cells_V": {"mean": -0.751, "standard_error": 0.082, "cells": 127, "mean_from_the_stack_with_no_layer": -0.49}, "r2SCAN": {"vacuum_step_hafnia_less_silica_eV": -1.548, "slab_gap_eV": 4.014, "highest_filled_state_shares": {"Si": 0.02, "O": 0.93, "Hf": 0.03, "Y": 0.01, "Li": 0.01}, "lowest_empty_state_shares": {"Si": 0.0, "O": 0.41, "Hf": 0.59, "Y": 0.0, "Li": 0.0}, "threshold_shift_V": -0.544, "largest_force_left_eV_per_angstrom": 0.114, "dopants": {"Li": {"effective_coordination_number": 2.87, "oxygen_bond_angstrom": 1.943, "share_of_its_oxygens_on_Si": 0.62, "share_of_its_oxygens_on_Hf": 0.56}, "Y": {"effective_coordination_number": 5.55, "oxygen_bond_angstrom": 2.279, "share_of_its_oxygens_on_Si": 0.73, "share_of_its_oxygens_on_Hf": 0.55}}, "Si_O_Si_bridges": 40, "oxygens_on_one_Si": 16, "O_O_bonds": 0}, "structure_from_the_learned_potentials": {"cell_angstrom": [10.5, 10.5, 28.0], "elements": "Si O Si Si Si O O O O Si O O Si O O O O O Si O O Si O O Si Si O Si O Si O O O O Si O O Si O Si O O O Si Si O Si Si Si O Si O O O Si O O O O O O O O Si O O O O O Si O O O Hf Hf Hf Hf Hf Hf O Hf O Hf O O O O O Hf Hf O O O O Hf O O O Hf O O O O O Hf O O O O Hf Hf Hf Hf O O O O O O O O Hf O Hf O O O Hf O O O O Hf O O O O Hf O Hf O O Hf O Y O O Y Li O Li Li O Li O Li Li O", "tags": "11110110001110111110001100100110001001000111100100111100011001000011011112122121111121212221122221111212121121221211221111211221112211222222122211111111111111", "positions_angstrom": [[3.256, 10.456, 15.713], [0.682, 10.067, 11.2], [6.139, 7.509, 12.128], [2.186, 7.078, 9.513], [8.864, 7.868, 6.442], [7.719, 3.787, 13.661], [1.346, 5.766, 9.894], [5.533, 2.681, 6.779], [7.373, 4.471, 6.139], [2.384, 2.802, 8.995], [3.191, 9.92, 12.258], [9.124, 3.523, 10.359], [4.462, 5.176, 11.735], [10.433, 10.126, 8.67], [2.9, 9.975, 9.63], [8.925, 0.702, 10.055], [9.291, 8.393, 10.167], [3.477, 1.914, 9.806], [8.089, 7.468, 9.586], [9.747, 3.645, 5.49], [7.304, 3.575, 8.583], [9.928, 2.061, 5.87], [4.649, 6.769, 11.998], [2.505, 1.103, 14.846], [4.35, 5.27, 8.899], [6.373, 3.944, 7.29], [2.189, 7.905, 10.914], [0.784, 9.171, 7.658], [3.167, 4.187, 8.78], [3.278, 5.914, 15.432], [0.353, 4.803, 12.206], [6.188, 0.344, 5.76], [8.029, 0.079, 7.606], [1.421, 7.861, 8.343], [1.389, 4.604, 11.022], [2.064, 2.247, 7.531], [4.922, 0.519, 8.113], [8.963, 10.151, 13.794], [10.311, 8.581, 6.521], [8.949, 4.845, 6.272], [3.718, 6.763, 8.978], [4.238, 9.44, 15.005], [6.897, 6.656, 13.289], [8.586, 4.419, 9.184], [4.169, 0.493, 9.518], [1.906, 10.106, 6.975], [2.13, 1.106, 6.398], [9.585, 9.857, 10.827], [5.07, 1.144, 6.613], [5.334, 5.141, 7.63], [4.825, 10.336, 12.243], [5.692, 9.014, 12.679], [5.207, 0.13, 10.686], [8.23, 5.887, 9.782], [7.746, 10.481, 6.0], [3.649, 1.097, 5.814], [9.071, 6.394, 5.767], [5.131, 4.911, 10.284], [5.083, 4.328, 12.959], [9.815, 1.931, 7.499], [0.899, 1.515, 5.4], [5.088, 1.122, 13.153], [9.45, 4.824, 7.829], [9.256, 0.728, 8.438], [8.181, 7.773, 7.927], [7.981, 8.925, 5.56], [2.921, 4.59, 11.732], [8.777, 9.792, 12.213], [8.751, 1.072, 5.283], [2.186, 9.513, 11.025], [6.809, 7.747, 10.629], [1.28, 3.189, 10.133], [8.997, 9.236, 18.407], [7.085, 9.186, 22.288], [5.367, 7.333, 17.183], [8.835, 6.602, 21.189], [5.333, 1.35, 21.186], [3.298, 4.724, 18.724], [5.333, 6.6, 21.19], [7.148, 6.298, 16.772], [7.248, 5.107, 18.413], [5.333, 0.862, 19.003], [6.338, 4.72, 14.569], [5.174, 3.079, 15.23], [1.832, 10.481, 22.658], [9.075, 3.938, 18.434], [0.088, 5.194, 20.71], [1.916, 6.365, 19.122], [0.084, 9.189, 22.289], [1.833, 6.6, 21.194], [0.081, 10.443, 20.705], [1.494, 9.006, 18.857], [1.603, 3.904, 18.338], [3.582, 10.438, 20.702], [0.084, 3.937, 22.291], [7.085, 2.464, 20.899], [1.832, 2.787, 22.714], [5.5, 6.293, 18.918], [7.294, 10.308, 18.548], [2.117, 9.755, 16.643], [8.876, 1.246, 19.047], [8.835, 8.038, 22.716], [7.867, 9.37, 14.634], [5.333, 10.479, 22.659], [8.91, 2.469, 17.105], [0.085, 7.719, 20.899], [8.76, 6.332, 19.076], [7.15, 3.705, 16.781], [8.832, 10.48, 22.663], [3.38, 10.326, 18.61], [8.835, 1.351, 21.188], [3.584, 9.187, 22.287], [0.1, 10.435, 18.579], [1.834, 8.04, 22.717], [6.427, 8.925, 17.442], [10.306, 0.948, 16.853], [7.086, 10.437, 20.703], [3.583, 7.713, 20.901], [3.862, 8.415, 18.017], [7.239, 1.154, 16.986], [4.056, 0.846, 16.862], [5.552, 2.293, 17.079], [0.083, 2.471, 20.896], [0.412, 1.364, 14.868], [0.204, 6.686, 17.177], [7.085, 7.713, 20.9], [8.831, 5.229, 22.66], [1.944, 7.718, 17.363], [10.049, 3.15, 15.622], [2.707, 4.572, 14.798], [5.334, 2.787, 22.713], [3.58, 5.186, 20.707], [0.12, 5.283, 18.592], [4.989, 3.685, 18.357], [7.081, 5.187, 20.705], [3.583, 2.464, 20.899], [5.332, 5.228, 22.663], [3.582, 3.935, 22.29], [8.835, 2.788, 22.716], [1.831, 1.352, 21.185], [1.871, 1.078, 19.072], [5.334, 8.038, 22.714], [7.084, 3.935, 22.288], [1.834, 5.23, 22.67], [3.396, 2.791, 13.644], [4.889, 6.246, 15.261], [1.027, 2.554, 13.378], [9.448, 3.155, 12.417], [0.822, 4.312, 14.404], [8.867, 1.314, 13.858], [6.043, 9.604, 14.625], [6.873, 1.93, 13.752], [2.398, 7.251, 15.254], [7.865, 7.574, 14.594], [0.001, 9.976, 14.29], [8.88, 7.569, 17.624], [3.218, 8.334, 13.884], [3.344, 5.939, 17.108]]}, "structure_after_r2SCAN": {"cell_angstrom": [10.5, 10.5, 28.0], "elements": "Si O Si Si Si O O O O Si O O Si O O O O O Si O O Si O O Si Si O Si O Si O O O O Si O O Si O Si O O O Si Si O Si Si Si O Si O O O Si O O O O O O O O Si O O O O O Si O O O Hf Hf Hf Hf Hf Hf O Hf O Hf O O O O O Hf Hf O O O O Hf O O O Hf O O O O O Hf O O O O Hf Hf Hf Hf O O O O O O O O Hf O Hf O O O Hf O O O O Hf O O O O Hf O Hf O O Hf O Y O O Y Li O Li Li O Li O Li Li O", "tags": "11110110001110111110001100100110001001000111100100111100011001000011011112122121111121212221122221111212121121221211221111211221112211222222122211111111111111", "positions_angstrom": [[3.398, 10.522, 15.479], [0.737, 10.071, 11.163], [6.224, 7.576, 12.052], [2.189, 7.078, 9.507], [8.864, 7.868, 6.442], [7.728, 3.834, 13.584], [1.33, 5.774, 9.858], [5.533, 2.681, 6.779], [7.373, 4.471, 6.139], [2.384, 2.802, 8.995], [3.284, 9.893, 12.227], [9.154, 3.527, 10.338], [4.523, 5.274, 11.696], [10.433, 10.126, 8.67], [2.935, 9.949, 9.616], [8.939, 0.687, 10.052], [9.368, 8.356, 10.133], [3.464, 1.902, 9.815], [8.132, 7.469, 9.565], [9.747, 3.645, 5.49], [7.304, 3.575, 8.583], [9.928, 2.061, 5.87], [4.712, 6.873, 11.936], [2.66, 1.158, 14.606], [4.35, 5.27, 8.899], [6.373, 3.944, 7.29], [2.205, 7.894, 10.916], [0.784, 9.171, 7.658], [3.167, 4.187, 8.78], [3.328, 6.031, 15.161], [0.392, 4.88, 12.194], [6.188, 0.344, 5.76], [8.029, 0.079, 7.606], [1.421, 7.861, 8.343], [1.421, 4.635, 11.003], [2.064, 2.247, 7.531], [4.922, 0.519, 8.113], [9.094, 10.156, 13.711], [10.311, 8.581, 6.521], [8.949, 4.845, 6.272], [3.718, 6.763, 8.978], [4.41, 9.457, 14.878], [7.025, 6.708, 13.154], [8.586, 4.424, 9.18], [4.178, 0.491, 9.511], [1.906, 10.106, 6.975], [2.13, 1.106, 6.398], [9.643, 9.833, 10.777], [5.07, 1.144, 6.613], [5.334, 5.141, 7.63], [4.91, 10.364, 12.206], [5.829, 9.08, 12.636], [5.252, 0.146, 10.644], [8.231, 5.888, 9.786], [7.746, 10.481, 6.0], [3.649, 1.097, 5.814], [9.071, 6.394, 5.767], [5.178, 4.949, 10.255], [5.157, 4.428, 12.893], [9.815, 1.931, 7.499], [0.899, 1.515, 5.4], [5.162, 1.179, 13.074], [9.45, 4.824, 7.829], [9.256, 0.728, 8.438], [8.181, 7.773, 7.927], [7.981, 8.925, 5.56], [2.971, 4.696, 11.668], [8.842, 9.723, 12.167], [8.751, 1.072, 5.283], [2.234, 9.499, 11.018], [6.843, 7.823, 10.543], [1.298, 3.211, 10.141], [9.147, 9.377, 18.104], [7.207, 9.331, 21.989], [5.441, 7.474, 16.855], [8.957, 6.747, 20.89], [5.454, 1.495, 20.888], [3.419, 4.865, 18.436], [5.455, 6.744, 20.891], [7.146, 6.282, 16.343], [7.334, 5.228, 18.115], [5.48, 1.016, 18.726], [6.444, 4.842, 14.558], [5.193, 3.2, 15.119], [1.954, 10.626, 22.358], [9.198, 4.075, 18.076], [0.21, 5.338, 20.411], [2.022, 6.503, 18.83], [0.206, 9.333, 21.99], [1.955, 6.745, 20.894], [0.202, 10.587, 20.406], [1.634, 9.154, 18.6], [1.731, 4.043, 18.048], [3.703, 10.582, 20.404], [0.206, 4.081, 21.992], [7.206, 2.608, 20.6], [1.953, 2.932, 22.415], [5.632, 6.452, 18.603], [7.436, 10.422, 18.249], [2.208, 9.862, 16.378], [8.99, 1.384, 18.75], [8.957, 8.182, 22.417], [8.097, 9.326, 14.628], [5.455, 10.623, 22.36], [9.016, 2.59, 16.758], [0.206, 7.864, 20.6], [8.842, 6.464, 18.75], [7.234, 3.785, 16.541], [8.953, 10.624, 22.364], [3.466, 10.419, 18.347], [8.957, 1.496, 20.889], [3.706, 9.331, 21.988], [0.23, 10.587, 18.298], [1.955, 8.185, 22.418], [6.566, 8.999, 17.193], [10.463, 1.123, 16.594], [7.207, 10.581, 20.404], [3.705, 7.857, 20.602], [3.964, 8.526, 17.732], [7.348, 1.245, 16.682], [4.176, 0.921, 16.63], [5.648, 2.376, 16.901], [0.205, 2.615, 20.597], [0.584, 1.423, 14.626], [0.296, 6.815, 16.895], [7.206, 7.858, 20.601], [8.952, 5.373, 22.361], [2.039, 7.838, 17.084], [10.123, 3.256, 15.254], [2.744, 4.674, 14.598], [5.456, 2.931, 22.414], [3.702, 5.33, 20.408], [0.23, 5.401, 18.296], [5.137, 3.841, 18.145], [7.203, 5.332, 20.406], [3.704, 2.608, 20.6], [5.453, 5.373, 22.364], [3.704, 4.08, 21.991], [8.957, 2.932, 22.417], [1.953, 1.497, 20.886], [1.994, 1.224, 18.783], [5.456, 8.182, 22.414], [7.206, 4.079, 21.989], [1.955, 5.374, 22.371], [3.517, 2.893, 13.476], [4.916, 6.388, 14.95], [1.176, 2.591, 13.137], [9.476, 3.22, 12.407], [0.921, 4.436, 14.101], [8.941, 1.311, 13.75], [6.272, 9.635, 14.57], [6.868, 2.054, 13.613], [2.448, 7.371, 14.991], [8.15, 7.541, 14.347], [0.169, 10.038, 14.101], [9.046, 7.727, 17.299], [3.437, 8.35, 13.667], [3.445, 6.077, 16.831]]}, "run_times": ["melt and quench of 2 cells with the learned potential PET-MAD, 64 runs (158 atoms): 1,985 to 5,179 s each on 4 vCPUs (AMD EPYC, Intel Xeon).", "r²SCAN relaxation, 127 runs (158 atoms): 90 to 595 s each on 16 vCPUs (AMD EPYC, Intel Xeon).", "HSE06 single point, 4 runs (158 atoms): 403 to 1,016 s each on 16 vCPUs (AMD EPYC, Intel Xeon)."]}